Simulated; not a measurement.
{"formula": "LiZnPO4", "space_group": "Pna2_1", "property": "Bader charges", "method": {"name": "r²SCAN, with Bader's analysis of the density", "program": "our DFT code", "known_error": "In our tests on over 100 crystals, our DFT code's and VASP's mean charges of an element differed by 0.01 e in the median, and by about 0.3 e at most, in perchlorates, where our DFT code's match a calculation with all the electrons."}, "notes": ["A Bader charge is not an oxidation state: in a salt it's usually smaller, and in an alloy it also counts how the atoms share the space.", "Our own script averages the atoms' charges, and gives any maximum of the density on a bond between two like atoms of a non-metal or metalloid to those atoms.", "The remaining notes are on the crystal's structure and ground state.", "The gap in r²SCAN is typically 20 to 30% too narrow, by our tests."], "values": {"mean_charges_e": {"Li": 0.91, "Zn": 1.39, "P": 3.88, "O": -1.54}, "mean_basin_volumes_Å3": {"Li": 3.1, "Zn": 10.7, "P": 2.8, "O": 16.4}}, "structure": {"cell": {"a": 10.007, "b": 4.96, "c": 6.652}, "sites": [["Li", "4a", 0.1546, 0.1848, 0], ["Zn", "4a", 0.1551, 0.1851, 0.5004], ["P", "4a", 0.0935, 0.6833, 0.7502], ["O", "4a", 0.0559, 0.2433, 0.2519], ["O", "4a", 0.1143, 0.3749, 0.7492], ["O", "4a", 0.1594, 0.7988, 0.5588], ["O", "4a", 0.1603, 0.8003, 0.94]], "relaxed_in": "r²SCAN", "starting_structure": "a calculated one from the Materials Project"}, "ground_state": {"method": "r²SCAN", "program": "our DFT code", "energy_above_hull_meV_per_atom": 0, "magnetic_order": "none"}, "run_times": {"this_property": ["Our DFT code, r²SCAN single point with Bader charges (28 atoms, 120 k-points): 17 s on 16 vCPUs (AMD EPYC)."]}}